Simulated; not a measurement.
{"formula": "Ba2YCu4O8", "space_group": "Cmmm", "property": "electric field gradients and quadrupole couplings", "method": {"name": "r²SCAN", "program": "dft", "known_error": "In our tests on 74 crystals, none a known magnet or with a U, 83 quadrupole couplings lay typically 10% from the measured ones, but small ones can be far off, and in four salts with nearly degenerate d orbitals Fe's Mössbauer splittings were mostly 1.6 to 3 times too large."}, "notes": ["The gradients are for atoms at rest. Vzz is the tensor's principal value of largest size. A coupling is the size of eQVzz/h, for the isotope's tabulated quadrupole moment Q (Stone, IAEA, INDC(NDS)-0833, 2021). A site's number counts its element's sites in the structure's order.", "The gradients are those of the magnetic state, whose order, uneven filling of the orbitals or slight distortion can give a site a gradient or an asymmetry that the structure's symmetry forbids. Where it makes a site's atoms differ, the largest is given. An NQR line leaves out the hyperfine field of that order, which would split it.", "The remaining notes are on the crystal's structure and ground state.", "Without a U, r²SCAN can turn an insulating oxide or halide with moments into a metal.", "r²SCAN can give a metal moments that are too large, or that the real one lacks, and can choose the wrong order."], "caution": "Some of these results are doubtful; see the notes after them.", "values": {"sites": {"Ba": {"Vzz_1e21_V_per_m2": 10.4, "asymmetry": 0.64, "isotope": "137Ba", "quadrupole_coupling_size_MHz": 59.3, "highest_NQR_line_MHz": 31.6}, "Y": {"Vzz_1e21_V_per_m2": -1.84, "asymmetry": 0.33}, "Cu1": {"Vzz_1e21_V_per_m2": 6.27, "asymmetry": 0.67, "Vzz_axis": "along a (towards a neighbouring O)", "isotope": "63Cu", "quadrupole_coupling_size_MHz": 33.3, "highest_NQR_line_MHz": 17.9}, "Cu2": {"Vzz_1e21_V_per_m2": -6.96, "asymmetry": 0.06, "Vzz_axis": "along b", "isotope": "63Cu", "quadrupole_coupling_size_MHz": 37.0, "highest_NQR_line_MHz": 18.5}, "O1": {"Vzz_1e21_V_per_m2": 10.9, "asymmetry": 0.23, "isotope": "17O", "quadrupole_coupling_size_MHz": 6.75, "highest_NQR_line_MHz": 2.01}, "O2": {"Vzz_1e21_V_per_m2": 11.0, "asymmetry": 0.21, "isotope": "17O", "quadrupole_coupling_size_MHz": 6.79, "highest_NQR_line_MHz": 2.02}, "O3": {"Vzz_1e21_V_per_m2": 11.4, "asymmetry": 0.89, "isotope": "17O", "quadrupole_coupling_size_MHz": 7.03, "highest_NQR_line_MHz": 1.89}, "O4": {"Vzz_1e21_V_per_m2": 12.2, "asymmetry": 0.21, "isotope": "17O", "quadrupole_coupling_size_MHz": 7.55, "highest_NQR_line_MHz": 2.25}}}, "structure": {"cell": {"a": 3.854, "b": 27.102, "c": 3.857}, "sites": [["Ba", "4i", 0, 0.1352, 0], ["Y", "2a", 0, 0, 0], ["Cu", "4j", 0, 0.2872, 0.5], ["Cu", "4j", 0, 0.4389, 0.5], ["O", "4i", 0, 0.4472, 0], ["O", "4j", 0, 0.0525, 0.5], ["O", "4j", 0, 0.2182, 0.5], ["O", "4j", 0, 0.3543, 0.5]], "relaxed_in": "r²SCAN", "starting_structure": "a measured one from the Crystallography Open Database"}, "ground_state": {"method": "r²SCAN", "program": "dft", "energy_above_hull_meV_per_atom": 0, "magnetic_order": "antiferromagnetic"}, "notes_on_the_results": {"notes": ["By Löwdin's projections, Cu1's d orbitals hold 9.28 electrons, and dxy + dx²−y² − (dxz + dyz)/2 − dz² is +0.23, with z along the axis of Vzz; Cu2's d orbitals hold 9.31 electrons, and dxy + dx²−y² − (dxz + dyz)/2 − dz² is −0.46, with z along the axis of Vzz. These counts move charge from anions to cations, so they compare only between sites with like neighbours, and to about 0.03 electron. A positive imbalance makes Vzz more positive, but uneven p orbitals, which aren't counted, often outweigh it.", "At Ba, Y, O1, O2, O3 and O4, a coarser mesh of k-points may change the gradient by up to a quarter, or by 0.04 × 10²¹ V/m² where it is small.", "Where the asymmetry is near 1, Vzz's sign and axis say little.", "The remaining notes are on the crystal's structure and ground state.", "Learned potentials relaxed some other structures of this formula and put them higher, and DFT didn't calculate them, so one may still be lower."]}, "run_times": {"this_property": ["r²SCAN single point with electric field gradients, 2 runs (30 atoms, spin-polarised): 51 s (147 k-points) and 1.8 min (288 k-points) on 16 vCPUs (AMD EPYC).", "r²SCAN single point (30 atoms, 242 k-points, spin-polarised): 87 s on 16 vCPUs (AMD EPYC).", "Together these used 65 vCPU-minutes."]}}